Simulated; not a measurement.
{"formula": "RbTaMoO6", "space_group": "Imma", "property": "Bader charges", "method": {"name": "r²SCAN, with Bader's analysis of the density", "program": "our DFT code", "known_error": "In our tests on over 100 crystals, our DFT code's and VASP's mean charges of an element differed by 0.01 e in the median, and by about 0.3 e at most, in perchlorates, where our DFT code's match a calculation with all the electrons."}, "notes": ["Sites are numbered by element in the order of the structure's list, and are given only where an element's atoms differ by 0.05 e or more.", "A Bader charge is not an oxidation state: in a salt it's usually smaller, and in an alloy it also counts how the atoms share the space.", "Our own script averages the atoms' charges, and gives any maximum of the density on a bond between two like atoms of a non-metal or metalloid to those atoms.", "The values leave out spin–orbit coupling.", "The remaining notes are on the crystal's structure and ground state.", "The gap in r²SCAN is typically 20 to 30% too narrow, by our tests."], "structure": {"cell": {"a": 7.284, "b": 7.346, "c": 10.365}, "sites": [["Rb", "4e", 0, 0.25, 0.6336], ["Ta", "4a", 0, 0, 0], ["Mo", "4c", 0.25, 0.25, 0.25], ["O", "4e", 0, 0.25, 0.3071], ["O", "4e", 0, 0.25, 0.9344], ["O", "16j", 0.1902, 0.0679, 0.1276]], "relaxed_in": "r²SCAN", "starting_structure": "a calculated one from the Alexandria database"}, "values": {"mean_charges_e": {"Rb": 0.93, "Ta": 3.06, "Mo": 2.94, "O": -1.15}, "charges_of_unlike_sites_e": {"O1": -1.08, "O2": -1.25, "O3": -1.15}, "mean_basin_volumes_Å3": {"Rb": 29.9, "Ta": 8.9, "Mo": 8.3, "O": 15.1}}, "ground_state": {"method": "r²SCAN", "program": "our DFT code", "energy_above_hull_meV_per_atom": 31, "magnetic_order": "none"}, "notes_on_the_results": {"notes": ["The remaining notes are on the crystal's structure and ground state.", "The crystal lies 31 meV per atom above another structure of this formula, one from our own calculations in space group Ima2."]}, "run_times": {"this_property": ["Our DFT code, r²SCAN single point with Bader charges (18 atoms, 5×5×5 k-mesh): 28 s on 4 vCPUs (Intel Xeon)."]}}